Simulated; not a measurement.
{"formula": "TmRuSi", "space_group": "Pnma", "property": "relaxed structure and formation energy", "method": {"name": "r²SCAN", "program": "our DFT code", "known_error": "On compounds of trivalent lanthanides with 4f in the core in our tests, it missed measured volumes by 1.5% and five formation enthalpies by 0.1 eV per atom on average. Its competing phases and elements may have used one too. Put on one zero, their energies agreed within 0.13 meV per atom in nine of ten, but about one magnetic run in fifty ended in another state."}, "notes": ["A learned potential took the relaxation's first steps, and DFT finished it. No distortion of lower symmetry was looked for, except any that an order of spins or orbitals brings, so the crystal may be unstable against one.", "The hull is built from a list of measured and predicted phases of these elements, in the same method. Most of those were relaxed by a learned potential and then loosely by DFT, which in a few left the potential's cell as it was.", "The states at the Fermi level are averaged over about 0.1 eV.", "The formation energy is relative to hcp Tm (taken without spin, though weak 5d moments would lower it by about 25 meV per atom), hcp Ru and diamond Si.", "Tm is calculated as trivalent, with its 4f electrons held in the core, so their moment and levels are left out. Its PAW file is pslibrary's, regenerated with an added f projector that was set by agreement with VASP.", "Holding 4f in the core leaves false steps in formation energy from one lanthanide to the next. The energy above the hull mostly cancels these steps. A frozen 4f shell overstates the lanthanides' contraction. In our r²SCAN tests against measured cells, insulators' volumes were typically 2% too large with Pr or Nd and 1 to 2% too small with Dy to Tm, against 0.5% too large with Y, La or Lu."], "caution": "Some of these results are doubtful; see the notes after them.", "values": {"formation_energy_eV_per_atom": -0.929, "energy_above_hull_meV_per_atom": 0, "band_gap_eV": 0.0, "states_at_fermi_level_per_eV_per_atom": 0.72, "unenhanced_sommerfeld_coefficient_mJ_per_K2_per_mol_of_atoms": 1.69, "density_g_per_cm3": 9.57, "volume_Å3_per_atom": 17.24, "magnetic_order_without_4f_moments": "none", "dimensions_of_bonding": 3, "is_polar": false, "nearest_neighbours_Å": {"Ru–Si": 2.44, "Tm–Ru": 2.89}, "neighbours": {"Tm": "6 Ru (4 at 2.89 to 2.92 and 2 at 3.38 Å), 6 Si at 2.96 to 3.20 Å and 4 Tm (2 at 3.41 and 2 at 3.55 Å)", "Ru": "4 Si (1 at 2.44, 2 at 2.47 and 1 at 2.52 Å), 6 Tm (4 at 2.89 to 2.92 and 2 at 3.38 Å) and 2 Ru at 3.15 Å", "Si": "4 Ru (1 at 2.44, 2 at 2.47 and 1 at 2.52 Å) and 6 Tm at 2.96 to 3.20 Å"}, "shortest_distances_of_other_pairs_Å": {"Si–Si": 3.77}, "lowest_mixture_of_other_formulas": [{"formula": "Tm3Ru2Si3", "space_group": "Cmcm", "share_of_atoms": 0.471, "formation_energy_eV_per_atom": -0.957, "structure_is_by_analogy": true}, {"formula": "TmRu2Si2", "space_group": "I4/mmm", "share_of_atoms": 0.392, "formation_energy_eV_per_atom": -0.968, "structure_is_from": "the Materials Project"}, {"formula": "Tm4Ru3", "space_group": "I-43m", "share_of_atoms": 0.137, "formation_energy_eV_per_atom": -0.496, "structure_is_by_analogy": true}], "energy_above_that_mixture_meV_per_atom": -31}, "structure": {"cell": {"a": 6.885, "b": 4.275, "c": 7.028}, "sites": [["Tm", "4c", 0.0129, 0.25, 0.1884], ["Ru", "4c", 0.3458, 0.25, 0.9347], ["Si", "4c", 0.1972, 0.25, 0.6066]], "relaxed_in": "r²SCAN", "before_relaxation": {"source": "a calculated one from the Materials Project", "space_group": "Pnma", "cell": {"a": 6.9, "b": 4.275, "c": 7.027}, "sites": [["Tm", "4c", 0.0135, 0.25, 0.1883], ["Ru", "4c", 0.3461, 0.25, 0.9344], ["Si", "4c", 0.1974, 0.25, 0.607]]}}, "notes_on_the_results": {"notes": ["Learned potentials relaxed some other structures of this formula and put them higher, and DFT didn't calculate them, so one may still be lower. The nearest is in space group P4/nmm, and is estimated to lie about 15 meV per atom higher.", "The relaxed crystal is itself among the listed phases, one from the Materials Project, and the Materials Project or the COD lists a sample in its space group.", "No lower state came from starting with parallel or opposed spins."]}, "run_times": {"relaxation_and_ground_state": ["The learned potential PET-OMat, first guess at the structure, which DFT may not use (12 atoms): 8 s on 4 vCPUs (Intel Xeon).", "Our DFT code, r²SCAN single point, 9 runs (12 atoms): from 9 s (144 k-points, light settings) to 30 s (400 k-points) on 4 vCPUs (AMD EPYC), summing to 3.1 min.", "Our DFT code, r²SCAN single point, 3 runs (spin-polarised, light settings): from 10 s (12 atoms, 160 k-points) to 20 s (24 atoms, 72 k-points) on 16 vCPUs (AMD EPYC), summing to 50 s.", "Our DFT code, r²SCAN relaxation (12 atoms, 180 k-points, 7 steps): 14 s on 16 vCPUs (AMD EPYC).", "Our DFT code, r²SCAN single point with band energies (12 atoms, 224 k-points, bands at 206 k-points): 17 s on 16 vCPUs (AMD EPYC).", "Together these used 34 vCPU-minutes."]}}